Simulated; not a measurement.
{"formula": "BaBS3", "space_group": "P1", "property": "band gap under pressure", "method": {"name": "r²SCAN+rVV10, from cells of slightly less and more volume with the shape and atoms relaxed, at 0 K", "program": "dft", "known_error": "In our tests of r²SCAN on nine mostly stiff crystals without moments, the gap's dE/d ln V was on average 1.0 eV from the measured one and its dE/dP 7 meV per GPa, though a soft crystal's error per GPa can be many times that."}, "notes": ["The remaining notes are on the crystal's structure and ground state.", "The gap in r²SCAN+rVV10 is typically 20 to 30% too narrow, by our tests."], "caution": "The crystal's structure or ground state is in some doubt; see the notes after the results.", "values": {"gap_slope_with_pressure_meV_per_GPa": -345, "gap_slope_with_log_volume_eV": 4.67, "least_direct_gap_slope_with_log_volume_eV": 3.47, "hydrostatic_bulk_modulus_GPa": 13.5}, "structure": {"cell": {"a": 6.174, "b": 6.401, "c": 7.58, "alpha": 88.75, "beta": 77.74, "gamma": 59.67}, "sites": [["Ba", "1a", 0, 0, 0], ["Ba", "1a", 0.0525, 0.5237, 0.549], ["B", "1a", 0.4355, 0.2077, 0.843], ["B", "1a", 0.5421, 0.7387, 0.2769], ["S", "1a", -0.0173, 0.0693, 0.573], ["S", "1a", 0.112, 0.4404, 0.9519], ["S", "1a", 0.4647, 0.5396, 0.2138], ["S", "1a", 0.5771, 0.8927, 0.8614], ["S", "1a", 0.608, 0.3392, 0.6987], ["S", "1a", 0.6141, 0.9341, 0.3537]], "relaxed_in": "r²SCAN+rVV10", "starting_structure": "a calculated one from the Alexandria database"}, "ground_state": {"method": "r²SCAN+rVV10", "program": "dft", "energy_above_hull_meV_per_atom": 97, "band_gap_eV": 2.6, "magnetic_order": "none"}, "notes_on_the_results": {"notes": ["With 2% less and more volume (steps of 0.02 in ln V), and the shape and atoms relaxed, the pressure changes by +0.28 and −0.26 GPa, which is a bulk modulus of 13.5 GPa. Each 1% of volume changes a by −0.15%, b by −0.08% and c by 1.03%, and the angles too.", "The r²SCAN+rVV10 gap changes by −95 meV when squeezed and by +92 meV when stretched, so dE/d ln V is 4.67 eV and dE/dP is −345.5 meV per GPa.", "The least direct gap changes by −69 meV when squeezed and by +70 meV when stretched, so its dE/d ln V is 3.47 eV and its dE/dP is −256.8 meV per GPa.", "The remaining notes are on the crystal's structure and ground state.", "The crystal's relaxation moved far from the starting structure.", "Another structure of this formula, one from Alexandria in space group P1 too but with its atoms arranged differently, lies 42 meV per atom below the crystal."]}, "run_times": {"this_property": ["r²SCAN+rVV10 relaxation in a fixed cell, 9 runs (10 atoms, 168 k-points): from 13 s (4 steps) to 58 s (8 steps) on 16 vCPUs, summing to 4.9 min.", "r²SCAN+rVV10 single point with band energies, 3 runs (10 atoms, 48 k-points, bands at 66 k-points): 5 to 9 s each on 16 vCPUs (AMD EPYC), summing to 22 s.", "Together these used 84 vCPU-minutes."]}}